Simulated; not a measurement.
{"property": "core-level binding energies and their shifts (XPS)", "surface": "β-Si₃N₄(0001) with 6.0 OH and 6.0 NH per nm²", "species": "WF6 (tungsten hexafluoride), adsorbed whole. Its W is bonded to 1 O of the surface. It accepts 2 hydrogen bonds. Within the slab 1 O–H bond opened and 1 N–H bond formed.", "structure_from": "r²SCAN+rVV10 in our DFT code relaxed it, after a search with a learned potential. It's the lowest structure found in which the adsorbate stays whole, and its reactions, which may lead lower, weren't searched for. In that functional it lies at -0.71 eV from the clean slab and the free adsorbate.", "series": ["Core levels after adsorption of compounds of W on β-Si₃N₄(0001) with 6.0 OH and 6.0 NH per nm², changing the ligands", "Core levels after adsorption of the compounds MF6 on β-Si₃N₄(0001) with 6.0 OH and 6.0 NH per nm², changing the central atom M", "Core levels after adsorption of WF6 on β-Si₃N₄(0001), changing how the surface is ended"], "slab": "The slab was cut from the bulk crystal, with five atomic planes. Its lowest layers are held at the bulk's places, and their cut bonds are capped with H. Its top was annealed with the learned potential PET-MAD-S 1.6, and r²SCAN+rVV10 then chose among several forms. Here its cell has 45 Si, 60 N, 36 H, 9 O, W and 6 F in all, on 1.50 nm², which makes 0.67 of the added species per nm². The crystal's own narrow channels run straight through the slab, to its held back. Its lowest empty level lies at its back. The clean face is metastable, as a rearranged form of a slab of 150 atoms lies about 5.2 eV lower in r²SCAN+rVV10.", "definition": "A binding energy is the energy that takes one electron out of that atom's core shell, with the other electrons relaxed and the nuclei held, as in the main line of an X-ray photoelectron spectrum (XPS). It counts from the clean face's vacuum level, with the substrate's own lines held where they are on the clean face, as spectra are aligned in practice. A measured spectrum counts from the sample's Fermi level, and so lies several eV lower, so it's the distances between the lines here, the substrate's included, that compare with one. A shift is this line less the other, so that a positive one is a higher binding energy. Its initial-state part is the change in the depth of the shell's Kohn–Sham level without a hole, and its final-state part is the rest, which is negative where the hole is better screened. Satellites, multiplets and vibrations are left out.", "method": "Plane-wave PAW DFT in VASP 6.6.1, in r²SCAN, HSE06 and PBEsol, all on that one structure, with a cutoff of 450 eV, real-space projectors, Gaussian smearing of 0.05 eV, the Γ point, and the Coulomb kernel cut off across the vacuum. The PAW files are Si_GW, N_GW, H, O, W_sv_GW and F. Each energy is the difference of two self-consistent total energies, with and without the hole (ΔSCF). The hole is spherical and has no spin, and the rest of the core is frozen. The runs have no spin. The electron leaves the slab. Our own classical correction turns the thin slab, with a hole in every cell, into a thick solid with one hole. It treats the hole as a charge in a layered dielectric (after Komsa and Pasquarello, Phys. Rev. Lett. 110, 095505, 2013), whose permittivity is the slab's own answer to a field in r²SCAN. With a hole the bands' fillings are held, with few or no empty bands, so VASP's warnings of too few bands and of their order are expected. The energy is minimised until a step gains under 3 meV, or for at most 16 steps (twice, if those still gain over 30), in PBEsol from the ground state's orbitals, and then in each other functional from the last one's. That aims at the state which grows out of the ground state, though where the hole pulls an empty level down, electrons can drift into it. Charges are Bader's, from critic2, and count the hole's own. They're only a rough guide to a shift, since a hole makes its atom's basin swell, and the border between two atoms of one element moves easily. So a species' gain of Bader electrons overstates what the hole draws from the slab, most of all where its atom is bonded to the surface. A bond here is a distance within about 0.4 Å of the sum of two covalent radii.", "scale": "The calculation gives only differences, so each functional is made to match one measured line of each element, which no shift depends on: W 4f7/2 at 31.4 eV from the Fermi level in tungsten (as given by the X-Ray Data Booklet), with HSE06 made to match r²SCAN on a smaller cell of it; F 1s at 694.31 eV in HF gas (as given by Beach, 1985); O 1s at 539.9 eV in H2O gas (as given by Ozaki et al., 2016); N 1s at 405.52 eV in NH3 gas (as given by Jana and Herbert, 2023); Si 2p3/2 at 107.1 eV in SiH4 gas (our estimate from the 107.3 eV that Ozaki et al., 2016 give for Si 2p, which we take for the doublet's centre).", "known_errors": "Our lab check was on OH, water and small molecules on oxides, half of them on TiO₂. r²SCAN missed 14 measured shifts between two lines of one element in one sample by 0.30 eV on average, or 11% of their mean size (HSE06 by 0.31 eV and PBEsol by 0.29 eV), and by 1.1 at most, and had the right sign in 14 of the 14 of 0.2 eV or more. It missed 4 distances between lines of unlike elements by 0.34 eV on average, or 0.16% (HSE06 by 0.26 eV and PBEsol by 0.53 eV), and by 0.5 at most. That met our own marks. It had no case like this one, with such a species on this sort of substrate, so these values' errors may be larger. A transition metal's own line in a compound is less sure: r²SCAN missed 6 measured shifts of Ti, Cr, Fe and Co between gases by 0.45 eV on average, or 18% (HSE06 by 0.30 eV). The scale of W is set in a metallic crystal, and carries over to other materials less well. On such scales r²SCAN's binding energies of gases were off from measurements by -0.1 to +0.1 eV for Sn, -1.2 to -0.3 eV for Ti, -1.1 to -0.3 eV for Cr, +0.3 to +0.4 eV for Fe and +0.2 to +0.9 eV for Co (at most 0.3%), and no other element was tested. A distance between such a line and another element's has that error too, and shifts between like compounds should be surer. On the molecules by which we chose the PAW files, r²SCAN's shifts differed on average from those of all-electron PySCF, whose whole core relaxes, by 0.07 eV for W (1%; 4 molecules; 0.03 eV in the final-state part alone), 0.03 eV for F (3%; 8 molecules; 0.01 eV in the final-state part alone), 0.03 eV for O (2%; 8 molecules; 0.05 eV in the final-state part alone), 0.04 eV for N (1%; 8 molecules; 0.02 eV in the final-state part alone) and 0.18 eV for Si (7%; 6 molecules; 0.11 eV in the final-state part alone). In tests on a few insulators and semiconductors, a line moved by 0.03 eV on average and 0.16 at most with the holes twice as far apart, at the same coverage (21 holes, in PBEsol); by 0.03 eV on average and 0.10 at most with a thicker slab (9 holes, in PBEsol); by 0.01 eV on average and 0.08 at most with a finer k-mesh (15 holes, in PBEsol); by 0.03 eV on average and 0.13 at most with a cutoff of 600 eV and exact projectors (9 holes, in r²SCAN). Between our thin slabs of one compound, the distance of the substrate's own lines from each other varies by up to about 0.4 eV (0.7 in SrTiO₃). No shift of a surface species from a free molecule was checked against measurements, and such a one also has the error of the face's vacuum level. The lines are for this coverage, and include the field of the species in the other cells. In three PBEsol tests outside metals, a quarter of the coverage moved a line by 0.14 to 0.37 eV, or 14 to 27% of the species' change to the vacuum level. A line also depends on its structure: bonds 0.02 Å shorter moved one molecule's Hf 4f by 0.22 eV.", "substrate": {"about": "Its own lines are of a hole on one atom near the clean slab's middle, which is only 4 Å under its outermost atoms, moved by their initial-state shifts to the mean of that element's atoms there.", "binding_energy_eV": {"Si 2p3/2": {"r²SCAN": 107.09, "HSE06": 107.14, "PBEsol": 106.93}, "N 1s": {"r²SCAN": 402.82, "HSE06": 402.9, "PBEsol": 402.92}}, "standard_deviation_of_those_atoms'_levels_in_r²SCAN_eV": {"Si": 0.03, "N": 0.1}, "electronic_permittivity_in_the_slab's_middle_in_r²SCAN": 4.0, "change_of_the_vacuum_level_from_the_clean_face's_in_r²SCAN_eV": 0.49}, "lines": [{"line": "W 4f7/2", "atom": "W1", "which_is": "W in WF6, bonded to 6 F, and to O of the surface", "atoms_like_it_with_itself": 1, "bond_lengths_ang": {"F": [1.84, 1.86, 1.88, 1.89, 1.89, 2.03], "surface O": [1.96]}, "height_over_the_clean_face's_outermost_heavy_atom_ang": 1.8, "binding_energy_eV": {"r²SCAN": null, "HSE06": null, "PBEsol": null}}, {"line": "F 1s", "atom": "F2", "which_is": "F in WF6, bonded to W", "atoms_like_it_with_itself": 1, "bond_lengths_ang": {"W": [2.03]}, "hydrogen_bonds": ["accepted from O, 1.84 Å from the H", "accepted from O, 1.76 Å from the H"], "height_over_the_clean_face's_outermost_heavy_atom_ang": 0.9, "binding_energy_eV": {"r²SCAN": 690.31, "HSE06": 690.28, "PBEsol": 690.31}, "shifts": [{"from": "free WF6's F bonded to W", "eV": {"r²SCAN": -3.08, "HSE06": -3.17, "PBEsol": -3.03}, "initial-state_part_in_r²SCAN_eV": -1.98, "final-state_part_in_r²SCAN_eV": -1.1}], "in_r²SCAN": {"bader_charge_without_and_with_the_hole_e": [-0.72, -0.01], "species'_gain_of_bader_electrons_with_the_hole": 0.16, "correction_for_the_hole's_images_already_included_eV": 2.25}}, {"line": "F 1s", "atom": "F3", "which_is": "F in WF6, bonded to W", "atoms_like_it_with_itself": 5, "bond_lengths_ang": {"W": [1.89]}, "height_over_the_clean_face's_outermost_heavy_atom_ang": 1.8, "doubt": "Its energy was slow to settle, probably as electrons drifted into a level that the hole pulls down. So every functional's value may include some or all of that transfer, and a measured line may be split, or lie higher. ", "binding_energy_eV": {"r²SCAN": 690.77, "HSE06": 690.8, "PBEsol": 690.73}, "shifts": [{"from": "free WF6's F bonded to W", "eV": {"r²SCAN": -2.62, "HSE06": -2.65, "PBEsol": -2.61}, "initial-state_part_in_r²SCAN_eV": -1.41, "final-state_part_in_r²SCAN_eV": -1.21}], "in_r²SCAN": {"bader_charge_without_and_with_the_hole_e": [-0.62, 0.04], "species'_gain_of_bader_electrons_with_the_hole": 0.17, "range_of_the_like_atoms'_initial-state_shifts_from_this_one_eV": [-0.18, 0.2], "correction_for_the_hole's_images_already_included_eV": 2.33}}, {"line": "O 1s", "atom": "O4", "which_is": "surface O bonded to Si, and to W of the species", "atoms_like_it_with_itself": 1, "bond_lengths_ang": {"Si": [1.63], "species W": [1.96]}, "hydrogen_bonds": ["accepted from N, 2.20 Å from the H", "accepted from N, 1.83 Å from the H"], "height_over_the_clean_face's_outermost_heavy_atom_ang": -0.1, "binding_energy_eV": {"r²SCAN": 537.12, "HSE06": 537.16, "PBEsol": 537.16}, "in_r²SCAN": {"bader_charge_without_and_with_the_hole_e": [-1.4, -0.84], "correction_for_the_hole's_images_already_included_eV": 2.16}}, {"line": "N 1s", "atom": "N5", "which_is": "surface N bonded to 2 H and 2 Si", "atoms_like_it_with_itself": 1, "bond_lengths_ang": {"H": [1.03, 1.04], "Si": [1.83, 1.83]}, "hydrogen_bonds": ["donated to O, 2.05 Å from the H", "donated to O, 1.83 Å from the H"], "height_over_the_clean_face's_outermost_heavy_atom_ang": -1.3, "binding_energy_eV": {"r²SCAN": 405.68, "HSE06": 405.78, "PBEsol": 405.57}, "shifts": [{"from": "the substrate's own line", "eV": {"r²SCAN": 2.85, "HSE06": 2.88, "PBEsol": 2.65}, "initial-state_part_in_r²SCAN_eV": 2.17, "final-state_part_in_r²SCAN_eV": 0.68}], "in_r²SCAN": {"bader_charge_without_and_with_the_hole_e": [-1.8, -1.54], "correction_for_the_hole's_images_already_included_eV": 1.97}}], "agreement_of_the_functionals": {"shifts_whose_sign_they_agree_on": 3, "shifts_whose_sign_they_disagree_on": 0, "their_mean_span": "0.14 eV, or 5% of the shifts' mean size"}, "clean_face's_top_atoms'_binding_energies_in_r²SCAN_eV": ["O bonded to H and Si, 0.0 Å deep: 537.84", "N bonded to H and 2 Si, 1.4 Å deep: 403.61", "N bonded to 3 Si, 1.2 Å deep: 402.98", "N bonded to 3 Si, 2.8 Å deep: 403.04"], "structure": {"about": "In Å, with z along the outward normal. The atoms with lines are numbered, and the rest of the species and the slab's nearest atoms follow.", "cell_ang": [[13.158, 0.0, 0.0], [-6.579, 11.395, 0.0], [0.0, 0.0, 22.0]], "atoms": ["W1 0.00 0.00 0.00", "F2 -1.47 -1.08 -0.88", "F3 0.93 1.65 -0.03", "O4 0.45 0.16 -1.90", "N5 0.52 -2.23 -3.12", "F 0.75 -1.70 -0.33", "F 1.29 -0.15 1.34", "F -1.38 1.25 -0.31", "F -1.09 -0.42 1.43", "H 1.33 -2.43 -2.52", "H 0.04 -1.50 -2.55", "Si -0.09 1.07 -3.14", "H -1.53 -2.79 -1.32", "Si 1.07 -1.35 -4.62", "Si -0.55 -3.72 -3.11", "H -3.03 -0.25 -1.39", "H 2.51 0.65 -2.50", "H -2.19 1.62 -2.37", "H 2.32 3.46 -1.00", "N 0.33 0.20 -4.59", "O -1.44 -3.65 -1.77", "N 0.57 2.63 -3.02", "N 0.59 -4.98 -3.04", "N -1.41 -3.57 -4.59", "N -1.77 1.22 -3.21", "O -3.90 -0.07 -1.80", "N 2.77 -1.17 -4.46", "N 0.57 -2.19 -6.03", "O 2.67 -3.83 -1.85", "N 2.94 1.28 -3.17", "Si 2.28 -4.76 -3.13", "O -1.41 3.97 -1.79", "N 2.77 -3.96 -4.59"]}, "run_times": ["the ground state of a slab in VASP, in PBEsol and then r²SCAN and then HSE06, with its answer to a field (157 atoms): 1,987 s on 16 vCPUs (AMD EPYC).", "a core hole of a slab in VASP, in PBEsol and then r²SCAN and then HSE06, 5 runs (157 atoms): 1,199 to 2,752 s each on 16 vCPUs (AMD EPYC, Intel Xeon)."]}